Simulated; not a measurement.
{"formula": "Ti2AlC", "space_group": "P6_3/mmc", "property": "sound speeds, the Debye temperature, and rough estimates of the thermal conductivity", "method": {"name": "Christoffel's equation for sound, starting from the crystal as relaxed in SCAN", "program": "VASP 6.6.1", "run_in": "SCAN", "by_quantity": ["Debye temperature, longitudinal speed of sound, transverse speed of sound: SCAN, from the elastic constants"], "in_general": "The elastic constants, from strained cells in the ground state's own method, give the speeds and the Debye temperature. Cahill's model gives the conductivity of a glass, and Slack's formula a rough one for the crystal, with no scattering calculated and the anharmonicity guessed from Poisson's ratio. In our test on 51 measured crystals, with r²SCAN's elastic constants, Slack's was typically off by a factor of 2.6, either way. The ground state's own program gives the stresses. Our own scripts fit the elastic constants to them, and apply the published formulas."}, "structure": {"cell": {"a": 3.053, "c": 13.663}, "sites": [["Ti", "4f", "1/3", "2/3", 0.5836], ["Al", "2c", "1/3", "2/3", 0.25], ["C", "2a", 0, 0, 0]], "relaxed_in": "SCAN", "starting_structure": "a calculated one from the Materials Project"}, "values": {"longitudinal_sound_speed_of_a_polycrystal_in_km/s": 8.77, "shear_sound_speed_of_a_polycrystal_in_km/s": 5.52, "Debye_mean_of_the_sound_speeds_in_km/s": 6.07, "highest_sound_speed_in_any_direction_in_km/s": 9.0, "lowest_sound_speed_in_any_direction_in_km/s": 5.38, "acoustic_impedance_of_a_polycrystal_in_MRayl": 35.6, "Debye_temperature_from_the_elastic_constants_in_K": 754, "least_lattice_thermal_conductivity_at_300_K_by_Cahill's_model_in_W/(m_K)": 1.4, "lattice_thermal_conductivity_at_300_K_by_Slack's_formula_in_W/(m_K)": null}, "notes_on_the_results": {"notes": ["Sound, from the elastic constants by VASP's SCAN: in a polycrystal 8.77 km/s lengthwise and 5.52 in shear, from a bulk modulus of 147 GPa, a shear modulus of 124 GPa and a density of 4.06 g/cm³. Its acoustic impedance is 35.6 MRayl.", "The three waves' speeds in km/s are 9.00, 5.69 and 5.38 along a; 8.44, 5.38 and 5.38 along c. Over all directions they range from 5.38 to 9.00.", "Debye temperature: 754 K, from a mean speed of 6.07 km/s, which is over the single crystal's directions and weights the slowest waves most.", "Cahill's model gives 1.40 W/(m K) at 300 K for the conductivity that its lattice would have as a glass, which is roughly the least that it could have.", "In SCAN it is a metal, whose electrons carry and scatter heat, so Slack's estimate is left out."]}, "run_times": {"this_calculation": ["The learned potential PET-OMat, finite-difference Hessian to precondition DFT's relaxation, 4 runs (8 atoms): 9 to 13 s each on 4 vCPUs (Intel Xeon), summing to 41 s.", "VASP, SCAN relaxation in a fixed cell for the elastic constants, 2 runs (8 atoms, 2,420 k-points): 4.5 min (3 steps) and 7.3 min (4 steps) on 16 vCPUs (Intel Xeon).", "VASP, SCAN relaxation in a fixed cell for the elastic constants, 2 runs (8 atoms, 2,420 k-points, 4 steps): 16 to 29 min each on 32 vCPUs (AMD EPYC).", "Together these used 27 vCPU-hours."]}}